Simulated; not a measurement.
{"formula": "HfTaCN", "space_group": "R3m", "property": "optical response and colour of a metal", "method": {"name": "r²SCAN", "program": "dft", "known_error": "In our tests on 21 metals, its reflectance near 633 nm missed the measured one by 4 percentage points in the median, but by 19 to 28 in copper, TiN and AuAl₂, and in an earlier test by 38 in VN."}, "notes": ["The spectrum is that of independent particles, without local fields or spin–orbit coupling. The free electrons' damping isn't calculated, but taken as 0.1 eV. The transitions between bands are smeared by 0.1 eV, and their lifetimes, which would smooth peaks and dips, are left out.", "A reflectance is a flat surface's at normal incidence, and the colour is that of its mirror reflection in daylight. They and ε are means over polarisations. The film is free-standing and has that mean ε, and the sunlight is AM1.5G. The sphere is far smaller than the wavelength, and a value for a range is a mean over photon energy.", "The lowest plasmon is taken as the first energy at which ε₁ rises through zero with an ε₂ under 2, or under 5 if that zero is sharp. The strongest peak of energy loss can lie far higher. Over 8 eV ε₁ often grazes zero, so the plasmon can be many eV wide, and another zero could have counted. Its energy hasn't been tested against measurement."], "values": {"unscreened_plasma_energy_of_free_electrons_eV": 6.97, "least_unscreened_plasma_energy_over_polarisations_eV": 5.37, "polarisation_of_plasmon_and_onset": "across c", "lowest_plasmon_eV": 23.36, "interband_onset_eV": null, "reflectance_percent": {"450 nm": 44, "550 nm": 75, "633 nm": 79, "650 nm": 80}, "permittivity_at_633_nm": {"ε1": -15, "ε2": 11}, "interband_ε2": {"0.5 eV": 62, "0.75 eV": 20, "1 eV": 7.4, "1.25 eV": 4.7, "1.5 eV": 26, "2 eV": 9.6, "3 eV": 3.6, "5 eV": 7.3}, "plasmonic_quality_−ε1/ε2_at_633_nm": 1.4, "colour_CIELAB": {"L*": 89, "a*": -6, "b*": 26, "C*": 26}, "sunlight_absorbed_by_an_opaque_piece_percent": 28, "daylight_through_a_10_nm_film_percent": 43, "width_of_hyperbolic_range_eV": 0.33, "absorption_of_a_small_sphere_in_water_um2_per_um3": {"400 to 700 nm": 38, "700 to 1350 nm": 3.1}, "mean_interband_ε2_from_800_to_2500_nm": 18}, "structure": {"cell": {"a": 3.18, "c": 15.665}, "sites": [["Hf", "3a", 0, 0, 0], ["Ta", "3a", 0, 0, 0.4933], ["C", "3a", 0, 0, 0.7495], ["N", "3a", 0, 0, 0.245]], "relaxed_in": "r²SCAN", "starting_structure": "a calculated one from the Materials Project"}, "ground_state": {"method": "r²SCAN", "program": "dft", "energy_above_hull_meV_per_atom": 65, "magnetic_order": "none"}, "notes_on_the_results": {"notes": ["The free electrons' plasma energy is 6.97 eV (7.6 across c and 5.4 along c). The plasmon is given for light polarised across c, where the crystal conducts best. That polarisation's ε₁ first rises through zero at 2.94 eV, but with an ε₂ of 2.9 that is too damped to count as a plasmon. With such a loss a zero counts only if its width is under a fifth of its energy, and this one's width is 0.74 eV. The lowest zero that is sharp, or has little loss, is the plasmon at 23.36 eV. By axis, the lowest plasmons are: none under 8 eV (a zero at 2.94 eV is too damped) across c and 1.05 eV along c.", "Up to 8 eV, the mean ε₂ of the transitions between bands has local peaks of 28 at 1.6 eV and 10 at 6.3 eV. For light polarised across c, the ε₂ of the transitions between bands is already over 1 at 0.3 eV, the lowest energy that is looked at, so no onset is given. A clear window, in which it stays under 1 just above the plasmon, is looked for only where the plasmon lies under 5 eV.", "At 633 nm, depending on the polarisation, it reflects 83% across c and 73% along c, a contrast of 10 points.", "Between 0.5 and 5 eV, a small sphere of it in water absorbs with its most prominent peak at 2.63 eV, where its cross-section for each volume is 86 μm² per μm³ and ε is −3.2 + 2.6i for the polarisation that absorbs most. The sphere's plasmon needs ε₁ near −3.5 and a small ε₂.", "From 1.10 eV to 1.43 eV the crystal is hyperbolic: ε₁ is negative for one polarisation and positive for another, and in both larger in size than ε₂. The loss matters least at 1.24 eV, where ε is −38 + 8.2i across c and 20 + 4.8i along c. Its lower end is set by the positive ε₁, and just beyond it ε is 3.8 + 4.6i along c. Its upper end is set by the positive ε₁, and just beyond it ε is 42 + 42i along c."]}, "run_times": {"this_property": ["r²SCAN single point with independent-particle optics (4 atoms, 1,372 k-points, 52 bands, k·p interpolation between the k-points): 35 s on 4 vCPUs (AMD EPYC)."]}}